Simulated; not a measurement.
{"material": "amorphous Ta₀.₆Ti₀.₄O₁.₉₇N₀.₂₂ on 4H-SiC", "family": "amorphous insulators on GaN and silicon carbide", "design": {"channel": "4H-SiC", "host": "Ta", "guest": "Ti", "share": 0.4, "nitrogen": 0.1}, "what": "one periodic stack of amorphous Ta₀.₆Ti₀.₄O₁.₉₇N₀.₂₂ and 4H-SiC(0001), with two interfaces", "formula": "Ta18Ti12C120H24N8O69Si120", "method": "Quenched from the melt with the learned potential PET-MAD, and partly relaxed in r²SCAN with the channel's inner planes held. The barriers use this stack's line-up, HSE06 edges for the channel, and dielectric-dependent PBE0 edges for the vibrating glass. The channel is two mirrored halves, whose backs are capped with hydrogen and face each other across a gap.", "check_against_measurements": {"summary": "Barriers for holes were compared with 18 photoemission values from three groups, mostly of simple oxides on GaN. A change of insulator within one group's values was 0.63 eV off, against 1.03 eV for predicting no change, but among the metal oxides alone it was hardly better than predicting no change. Barriers for electrons failed the same check (1.6 eV off, no better than no change), and oxynitrides, the interface's own dipole and the other properties are unchecked.", "properties": {"barrier for holes": {"bar": "missed, with an error in a change of 0.63 eV, where 0.5 was allowed and predicting no change gives 1.03", "least_change_taken_as_resolved": "0.65 eV"}}, "failed": {"barrier for electrons": "an error in a change of 1.63 eV, against a bar of 0.50 and 1.60 for predicting no change"}}, "caveats": ["The hybrid's gaps of these glasses can miss those of real films by about 2 eV either way. Silica's is 9.9 eV against a measured 8.9 (Afanas'ev and Stesmans, 2000), and MgO's barriers on GaN are 2.3 eV for holes and 0.1 for electrons, against a measured 1.2 and 2.8 (Supardan and colleagues, 2019)."], "caution": "Some of these results are doubtful; see the notes after them.", "quench_ps": 13.8, "barriers_ev": {"electrons": -0.203, "holes": 1.632}, "r2scan_gap_at_one_k_point_ev": 2.068, "largest_force_left_ev_angstrom": 0.303, "structure_from_learned_potential": {"lattice_angstrom": [[9.228, 5.328, 0.0], [-9.228, 5.328, 0.0], [0.0, 0.0, 44.538]], "sites_fractional": [["Si", 0.0048, 0.5063, 0.6138], ["Si", 0.1714, 0.8382, 0.6178], ["Si", 0.9986, 0.0024, 0.6159], ["Si", 0.1667, 0.3368, 0.6148], ["Si", 0.3361, 0.672, 0.6145], ["Si", 0.3331, 0.1742, 0.6157], ["Si", 0.5007, 0.5058, 0.6157], ["Si", 0.6691, 0.8406, 0.615], ["Si", 0.5036, 0.0075, 0.6152], ["Si", 0.6622, 0.3389, 0.6133], ["Si", 0.8319, 0.6707, 0.6147], ["Si", 0.8356, 0.1799, 0.6168], ["C", 0.1704, 0.6742, 0.6011], ["C", 0.3347, 0.0054, 0.6026], ["C", 0.1646, 0.1681, 0.6013], ["C", 0.3339, 0.5039, 0.601], ["C", 0.5026, 0.8401, 0.6012], ["C", 0.4976, 0.3386, 0.6], ["C", 0.6668, 0.6721, 0.6007], ["C", 0.835, 0.0092, 0.6021], ["C", 0.6677, 0.1733, 0.6007], ["C", 0.8339, 0.5044, 0.6013], ["C", 0.0028, 0.8363, 0.6024], ["C", 0.0018, 0.3381, 0.6007], ["Si", 0.1675, 0.6685, 0.5588], ["Si", 0.3332, 0.0007, 0.5595], ["Si", 0.1661, 0.1666, 0.559], ["Si", 0.3335, 0.5005, 0.5588], ["Si", 0.5006, 0.8346, 0.5588], ["Si", 0.4991, 0.3341, 0.5584], ["Si", 0.6664, 0.6674, 0.5587], ["Si", 0.8337, 0.002, 0.5593], ["Si", 0.6669, 0.1675, 0.5587], ["Si", 0.8332, 0.5007, 0.5587], ["Si", 0.001, 0.8339, 0.5594], ["Si", 0.0001, 0.3334, 0.5587], ["C", 0.1667, 0.5, 0.5448], ["C", 0.3333, 0.8333, 0.5448], ["C", 0.1667, 1.0, 0.5448], ["C", 0.3333, 0.3333, 0.5448], ["C", 0.5, 0.6667, 0.5448], ["C", 0.5, 0.1667, 0.5448], ["C", 0.6667, 0.5, 0.5448], ["C", 0.8333, 0.8333, 0.5448], ["C", 0.6667, 1.0, 0.5448], ["C", 0.8333, 0.3333, 0.5448], ["C", 0.0, 0.6667, 0.5448], ["C", 0.0, 0.1667, 0.5448], ["Si", 0.1667, 0.5, 0.5022], ["Si", 0.3333, 0.8333, 0.5022], ["Si", 0.1667, 1.0, 0.5022], ["Si", 0.3333, 0.3333, 0.5022], ["Si", 0.5, 0.6667, 0.5022], ["Si", 0.5, 0.1667, 0.5022], ["Si", 0.6667, 0.5, 0.5022], ["Si", 0.8333, 0.8333, 0.5022], ["Si", 0.6667, 1.0, 0.5022], ["Si", 0.8333, 0.3333, 0.5022], ["Si", 0.0, 0.6667, 0.5022], ["Si", 0.0, 0.1667, 0.5022], ["C", 0.1667, 0.6667, 0.4881], ["C", 0.3333, 0.0, 0.4881], ["C", 0.1667, 0.1667, 0.4881], ["C", 0.3333, 0.5, 0.4881], ["C", 0.5, 0.8333, 0.4881], ["C", 0.5, 0.3333, 0.4881], ["C", 0.6667, 0.6667, 0.4881], ["C", 0.8333, 0.0, 0.4881], ["C", 0.6667, 0.1667, 0.4881], ["C", 0.8333, 0.5, 0.4881], ["C", 0.0, 0.8333, 0.4881], ["C", 0.0, 0.3333, 0.4881], ["Si", 0.1667, 0.6667, 0.4457], ["Si", 0.3333, 0.0, 0.4457], ["Si", 0.1667, 0.1667, 0.4457], ["Si", 0.3333, 0.5, 0.4457], ["Si", 0.5, 0.8333, 0.4457], ["Si", 0.5, 0.3333, 0.4457], ["Si", 0.6667, 0.6667, 0.4457], ["Si", 0.8333, 0.0, 0.4457], ["Si", 0.6667, 0.1667, 0.4457], ["Si", 0.8333, 0.5, 0.4457], ["Si", 0.0, 0.8333, 0.4457], ["Si", 0.0, 0.3333, 0.4457], ["C", 1.0, 0.5, 0.4317], ["C", 0.1667, 0.8333, 0.4317], ["C", 0.0, 0.0, 0.4317], ["C", 0.1667, 0.3333, 0.4317], ["C", 0.3333, 0.6667, 0.4317], ["C", 0.3333, 0.1667, 0.4317], ["C", 0.5, 0.5, 0.4317], ["C", 0.6667, 0.8333, 0.4317], ["C", 0.5, 1.0, 0.4317], ["C", 0.6667, 0.3333, 0.4317], ["C", 0.8333, 0.6667, 0.4317], ["C", 0.8333, 0.1667, 0.4317], ["Si", 1.0, 0.5, 0.3892], ["Si", 0.1667, 0.8333, 0.3892], ["Si", 0.0, 0.0, 0.3892], ["Si", 0.1667, 0.3333, 0.3892], ["Si", 0.3333, 0.6667, 0.3892], ["Si", 0.3333, 0.1667, 0.3892], ["Si", 0.5, 0.5, 0.3892], ["Si", 0.6667, 0.8333, 0.3892], ["Si", 0.5, 1.0, 0.3892], ["Si", 0.6667, 0.3333, 0.3892], ["Si", 0.8333, 0.6667, 0.3892], ["Si", 0.8333, 0.1667, 0.3892], ["C", 0.1667, 0.6667, 0.375], ["C", 0.3333, 0.0, 0.375], ["C", 0.1667, 0.1667, 0.375], ["C", 0.3333, 0.5, 0.375], ["C", 0.5, 0.8333, 0.375], ["C", 0.5, 0.3333, 0.375], ["C", 0.6667, 0.6667, 0.375], ["C", 0.8333, 0.0, 0.375], ["C", 0.6667, 0.1667, 0.375], ["C", 0.8333, 0.5, 0.375], ["C", 0.0, 0.8333, 0.375], ["C", 0.0, 0.3333, 0.375], ["H", 0.1667, 0.6667, 0.351], ["H", 0.3333, 0.0, 0.351], ["H", 0.1667, 0.1667, 0.351], ["H", 0.3333, 0.5, 0.351], ["H", 0.5, 0.8333, 0.351], ["H", 0.5, 0.3333, 0.351], ["H", 0.6667, 0.6667, 0.351], ["H", 0.8333, 0.0, 0.351], ["H", 0.6667, 0.1667, 0.351], ["H", 0.8333, 0.5, 0.351], ["H", 0.0, 0.8333, 0.351], ["H", 0.0, 0.3333, 0.351], ["Si", 0.0025, 0.504, 0.0005], ["Si", 0.1679, 0.8342, 0.0001], ["Si", 0.0007, 0.9996, 0.9999], ["Si", 0.1669, 0.3339, 0.0013], ["Si", 0.336, 0.6682, 0.001], ["Si", 0.3293, 0.1639, 0.999], ["Si", 0.5007, 0.5003, 0.0016], ["Si", 0.6653, 0.8339, 0.998], ["Si", 0.5027, 0.0009, 0.9992], ["Si", 0.6666, 0.3291, 0.0], ["Si", 0.832, 0.6653, 0.0011], ["Si", 0.8321, 0.1678, 0.9997], ["C", 0.1692, 0.6688, 0.0144], ["C", 0.3341, 0.0003, 0.0134], ["C", 0.166, 0.1668, 0.0145], ["C", 0.3338, 0.5007, 0.0152], ["C", 0.5005, 0.8342, 0.0143], ["C", 0.499, 0.331, 0.0132], ["C", 0.6674, 0.668, 0.0138], ["C", 0.8335, 0.0004, 0.0129], ["C", 0.6666, 0.1654, 0.015], ["C", 0.8324, 0.4986, 0.0142], ["C", 0.9999, 0.8322, 0.0144], ["C", 0.9999, 0.3349, 0.0137], ["Si", 0.1674, 0.6674, 0.0567], ["Si", 0.3336, 0.0, 0.0561], ["Si", 0.1666, 0.1666, 0.0566], ["Si", 0.3334, 0.5003, 0.057], ["Si", 0.5003, 0.8339, 0.0564], ["Si", 0.4996, 0.3323, 0.0562], ["Si", 0.6669, 0.6675, 0.0564], ["Si", 0.833, 0.9999, 0.0558], ["Si", 0.6665, 0.1661, 0.0567], ["Si", 0.833, 0.4994, 0.0566], ["Si", 0.0, 0.8333, 0.0566], ["Si", 0.9996, 0.3334, 0.0564], ["C", 0.1667, 0.5, 0.0705], ["C", 0.3333, 0.8333, 0.0705], ["C", 0.1667, 1.0, 0.0705], ["C", 0.3333, 0.3333, 0.0705], ["C", 0.5, 0.6667, 0.0705], ["C", 0.5, 0.1667, 0.0705], ["C", 0.6667, 0.5, 0.0705], ["C", 0.8333, 0.8333, 0.0705], ["C", 0.6667, 1.0, 0.0705], ["C", 0.8333, 0.3333, 0.0705], ["C", 0.0, 0.6667, 0.0705], ["C", 0.0, 0.1667, 0.0705], ["Si", 0.1667, 0.5, 0.1131], ["Si", 0.3333, 0.8333, 0.1131], ["Si", 0.1667, 1.0, 0.1131], ["Si", 0.3333, 0.3333, 0.1131], ["Si", 0.5, 0.6667, 0.1131], ["Si", 0.5, 0.1667, 0.1131], ["Si", 0.6667, 0.5, 0.1131], ["Si", 0.8333, 0.8333, 0.1131], ["Si", 0.6667, 1.0, 0.1131], ["Si", 0.8333, 0.3333, 0.1131], ["Si", 0.0, 0.6667, 0.1131], ["Si", 0.0, 0.1667, 0.1131], ["C", 0.1667, 0.6667, 0.1272], ["C", 0.3333, 0.0, 0.1272], ["C", 0.1667, 0.1667, 0.1272], ["C", 0.3333, 0.5, 0.1272], ["C", 0.5, 0.8333, 0.1272], ["C", 0.5, 0.3333, 0.1272], ["C", 0.6667, 0.6667, 0.1272], ["C", 0.8333, 0.0, 0.1272], ["C", 0.6667, 0.1667, 0.1272], ["C", 0.8333, 0.5, 0.1272], ["C", 0.0, 0.8333, 0.1272], ["C", 0.0, 0.3333, 0.1272], ["Si", 0.1667, 0.6667, 0.1696], ["Si", 0.3333, 0.0, 0.1696], ["Si", 0.1667, 0.1667, 0.1696], ["Si", 0.3333, 0.5, 0.1696], ["Si", 0.5, 0.8333, 0.1696], ["Si", 0.5, 0.3333, 0.1696], ["Si", 0.6667, 0.6667, 0.1696], ["Si", 0.8333, 0.0, 0.1696], ["Si", 0.6667, 0.1667, 0.1696], ["Si", 0.8333, 0.5, 0.1696], ["Si", 0.0, 0.8333, 0.1696], ["Si", 0.0, 0.3333, 0.1696], ["C", 1.0, 0.5, 0.1836], ["C", 0.1667, 0.8333, 0.1836], ["C", 0.0, 0.0, 0.1836], ["C", 0.1667, 0.3333, 0.1836], ["C", 0.3333, 0.6667, 0.1836], ["C", 0.3333, 0.1667, 0.1836], ["C", 0.5, 0.5, 0.1836], ["C", 0.6667, 0.8333, 0.1836], ["C", 0.5, 1.0, 0.1836], ["C", 0.6667, 0.3333, 0.1836], ["C", 0.8333, 0.6667, 0.1836], ["C", 0.8333, 0.1667, 0.1836], ["Si", 1.0, 0.5, 0.2261], ["Si", 0.1667, 0.8333, 0.2261], ["Si", 0.0, 0.0, 0.2261], ["Si", 0.1667, 0.3333, 0.2261], ["Si", 0.3333, 0.6667, 0.2261], ["Si", 0.3333, 0.1667, 0.2261], ["Si", 0.5, 0.5, 0.2261], ["Si", 0.6667, 0.8333, 0.2261], ["Si", 0.5, 1.0, 0.2261], ["Si", 0.6667, 0.3333, 0.2261], ["Si", 0.8333, 0.6667, 0.2261], ["Si", 0.8333, 0.1667, 0.2261], ["C", 0.1667, 0.6667, 0.2403], ["C", 0.3333, 0.0, 0.2403], ["C", 0.1667, 0.1667, 0.2403], ["C", 0.3333, 0.5, 0.2403], ["C", 0.5, 0.8333, 0.2403], ["C", 0.5, 0.3333, 0.2403], ["C", 0.6667, 0.6667, 0.2403], ["C", 0.8333, 0.0, 0.2403], ["C", 0.6667, 0.1667, 0.2403], ["C", 0.8333, 0.5, 0.2403], ["C", 0.0, 0.8333, 0.2403], ["C", 0.0, 0.3333, 0.2403], ["H", 0.1667, 0.6667, 0.2643], ["H", 0.3333, 0.0, 0.2643], ["H", 0.1667, 0.1667, 0.2643], ["H", 0.3333, 0.5, 0.2643], ["H", 0.5, 0.8333, 0.2643], ["H", 0.5, 0.3333, 0.2643], ["H", 0.6667, 0.6667, 0.2643], ["H", 0.8333, 0.0, 0.2643], ["H", 0.6667, 0.1667, 0.2643], ["H", 0.8333, 0.5, 0.2643], ["H", 0.0, 0.8333, 0.2643], ["H", 0.0, 0.3333, 0.2643], ["O", 0.593, 0.982, 0.9081], ["Ta", 0.1596, 0.0273, 0.9328], ["O", 0.7724, 0.9087, 0.8794], ["Ta", 0.6714, 0.1647, 0.9377], ["N", 0.2065, 0.7982, 0.7459], ["O", 0.4897, 0.4993, 0.9648], ["O", 0.5734, 0.2533, 0.7531], ["Ta", 0.3959, 0.1977, 0.729], ["O", 0.8174, 0.684, 0.7077], ["O", 0.2401, 0.5842, 0.7656], ["Ti", 0.0864, 0.5742, 0.7434], ["O", 0.0566, 0.1516, 0.8063], ["O", 0.9407, 0.5555, 0.7668], ["N", 0.5154, 0.005, 0.9605], ["O", 0.8384, 0.1913, 0.9044], ["O", 0.6114, 0.68, 0.6974], ["O", 0.0816, 0.1253, 0.9092], ["Ta", 0.3376, 0.4974, 0.8762], ["N", 0.5013, 0.5014, 0.6543], ["Ti", 0.964, 0.4445, 0.6875], ["Ta", 0.6659, 0.19, 0.6745], ["Ta", 0.8496, 0.4692, 0.8052], ["O", 0.6779, 0.843, 0.6519], ["O", 0.0792, 0.6367, 0.7015], ["O", 0.641, 0.3371, 0.6503], ["Ti", 0.3819, 0.0468, 0.8689], ["N", 0.6479, 0.8292, 0.9602], ["Ti", 0.7444, 0.7866, 0.7338], ["Ti", 0.4097, 0.7888, 0.754], ["O", 0.4801, 0.478, 0.8547], ["Ta", 0.3212, 0.3403, 0.6776], ["Ta", 0.0369, 0.2535, 0.8905], ["O", 0.1726, 0.334, 0.6513], ["O", 0.237, 0.2096, 0.7101], ["O", 0.7128, 0.9865, 0.8275], ["Ti", 0.5108, 0.8305, 0.9393], ["Ta", 0.7143, 0.0496, 0.871], ["O", 0.7056, 0.704, 0.8324], ["O", 0.4228, 0.6475, 0.9101], ["O", 0.826, 0.1802, 0.963], ["O", 0.3619, 0.381, 0.9105], ["N", 0.8269, 0.2097, 0.6555], ["O", 0.6913, 0.4957, 0.7957], ["O", 0.8281, 0.9381, 0.7095], ["O", 0.1045, 0.9167, 0.7116], ["O", 0.0129, 0.534, 0.9643], ["Ti", 0.4373, 0.6707, 0.6849], ["O", 0.0185, 0.5102, 0.6496], ["O", 0.1891, 0.8433, 0.6552], ["O", 0.1821, 0.3172, 0.8598], ["O", 0.1519, 0.4356, 0.9075], ["O", 0.8033, 0.0639, 0.768], ["Ta", 0.5471, 0.5309, 0.815], ["O", 0.1571, 0.8309, 0.9626], ["O", 0.0082, 0.396, 0.7237], ["N", 0.5078, 0.3789, 0.7067], ["O", 0.6418, 0.278, 0.9055], ["O", 0.3865, 0.7905, 0.709], ["O", 0.4473, 0.6157, 0.801], ["O", 0.907, 0.2035, 0.853], ["Ta", 0.6818, 0.1553, 0.7556], ["O", 0.5166, 0.9858, 0.7625], ["Ti", 0.8269, 0.8438, 0.675], ["O", 0.3852, 0.3386, 0.8014], ["O", 0.7814, 0.4112, 0.6941], ["O", 0.9286, 0.5366, 0.9075], ["O", 0.3484, 0.6817, 0.6508], ["Ti", 0.757, 0.4501, 0.887], ["O", 0.2997, 0.6102, 0.8503], ["O", 0.311, 0.1202, 0.8409], ["O", 0.0168, 0.9986, 0.9638], ["O", 0.7022, 0.1428, 0.7141], ["O", 0.1267, 0.9135, 0.8024], ["Ta", 0.2269, 0.8479, 0.698], ["O", 0.1795, 0.3473, 0.9645], ["O", 0.5659, 0.7661, 0.7495], ["O", 0.3417, 0.6633, 0.9635], ["O", 0.0328, 0.8373, 0.916], ["O", 0.5209, 0.0275, 0.6522], ["O", 0.9773, 0.7877, 0.8542], ["O", 0.8166, 0.6703, 0.6516], ["Ta", 0.9849, 0.6685, 0.9398], ["O", 0.8985, 0.8255, 0.7601], ["O", 0.3479, 0.8063, 0.8003], ["O", 0.0609, 0.6027, 0.8194], ["Ta", 0.3391, 0.4847, 0.9408], ["O", 0.5654, 0.0848, 0.8577], ["O", 0.3059, 0.1464, 0.9626], ["Ta", 0.2333, 0.1495, 0.8047], ["Ta", 0.6631, 0.5198, 0.6836], ["O", 0.6679, 0.3115, 0.9636], ["O", 0.3123, 0.5, 0.6993], ["Ta", 0.1022, 0.8967, 0.756], ["O", 0.8369, 0.6583, 0.9636], ["O", 0.9779, 0.9785, 0.6525], ["O", 0.7216, 0.6004, 0.8908], ["O", 0.3277, 0.1924, 0.6519], ["O", 0.7939, 0.4398, 0.8474], ["O", 0.3951, 0.0536, 0.7048], ["O", 0.3147, 0.0612, 0.9056], ["Ta", 0.8645, 0.1327, 0.8068], ["Ti", 0.1212, 0.7927, 0.8332], ["N", 0.2515, 0.1037, 0.763], ["Ti", 0.8022, 0.761, 0.867], ["Ti", 0.276, 0.6298, 0.8087], ["N", 0.8065, 0.2775, 0.7946], ["O", 0.2659, 0.8581, 0.8602]]}, "structure_after_r2scan": {"lattice_angstrom": [[9.228, 5.328, 0.0], [-9.228, 5.328, 0.0], [0.0, 0.0, 44.538]], "sites_fractional": [["Si", 0.0027, 0.5023, 0.614], ["Si", 0.1711, 0.833, 0.6176], ["Si", 0.9976, 0.9994, 0.6152], ["Si", 0.1657, 0.333, 0.6151], ["Si", 0.3342, 0.6666, 0.6146], ["Si", 0.3314, 0.1689, 0.6149], ["Si", 0.498, 0.4998, 0.6163], ["Si", 0.6659, 0.837, 0.6145], ["Si", 0.5019, 0.0035, 0.6146], ["Si", 0.6613, 0.3348, 0.6133], ["Si", 0.8316, 0.6676, 0.6159], ["Si", 0.835, 0.1752, 0.6162], ["C", 0.1689, 0.6695, 0.6011], ["C", 0.3332, 0.0013, 0.6023], ["C", 0.1635, 0.1653, 0.6011], ["C", 0.3326, 0.4997, 0.6012], ["C", 0.4997, 0.8357, 0.601], ["C", 0.497, 0.3349, 0.6002], ["C", 0.6659, 0.6684, 0.6016], ["C", 0.8331, 0.0049, 0.6017], ["C", 0.6672, 0.1701, 0.6006], ["C", 0.8326, 0.5018, 0.6017], ["C", 0.002, 0.8328, 0.6028], ["C", 0.0014, 0.3351, 0.6009], ["Si", 0.1673, 0.6676, 0.5588], ["Si", 0.3329, 0.9999, 0.5592], ["Si", 0.1658, 0.1662, 0.5588], ["Si", 0.3333, 0.4997, 0.5589], ["Si", 0.4999, 0.8337, 0.5587], ["Si", 0.4991, 0.3337, 0.5585], ["Si", 0.6662, 0.6665, 0.5591], ["Si", 0.8334, 0.0015, 0.559], ["Si", 0.6669, 0.1671, 0.5585], ["Si", 0.8331, 0.5006, 0.5589], ["Si", 0.0008, 0.8329, 0.5595], ["Si", 0.0002, 0.333, 0.5587], ["C", 0.1667, 0.5, 0.5448], ["C", 0.3333, 0.8333, 0.5448], ["C", 0.1667, 1.0, 0.5448], ["C", 0.3333, 0.3333, 0.5448], ["C", 0.5, 0.6667, 0.5448], ["C", 0.5, 0.1667, 0.5448], ["C", 0.6667, 0.5, 0.5448], ["C", 0.8333, 0.8333, 0.5448], ["C", 0.6667, 1.0, 0.5448], ["C", 0.8333, 0.3333, 0.5448], ["C", 0.0, 0.6667, 0.5448], ["C", 0.0, 0.1667, 0.5448], ["Si", 0.1667, 0.5, 0.5022], ["Si", 0.3333, 0.8333, 0.5022], ["Si", 0.1667, 1.0, 0.5022], ["Si", 0.3333, 0.3333, 0.5022], ["Si", 0.5, 0.6667, 0.5022], ["Si", 0.5, 0.1667, 0.5022], ["Si", 0.6667, 0.5, 0.5022], ["Si", 0.8333, 0.8333, 0.5022], ["Si", 0.6667, 1.0, 0.5022], ["Si", 0.8333, 0.3333, 0.5022], ["Si", 0.0, 0.6667, 0.5022], ["Si", 0.0, 0.1667, 0.5022], ["C", 0.1667, 0.6667, 0.4881], ["C", 0.3333, 0.0, 0.4881], ["C", 0.1667, 0.1667, 0.4881], ["C", 0.3333, 0.5, 0.4881], ["C", 0.5, 0.8333, 0.4881], ["C", 0.5, 0.3333, 0.4881], ["C", 0.6667, 0.6667, 0.4881], ["C", 0.8333, 0.0, 0.4881], ["C", 0.6667, 0.1667, 0.4881], ["C", 0.8333, 0.5, 0.4881], ["C", 0.0, 0.8333, 0.4881], ["C", 0.0, 0.3333, 0.4881], ["Si", 0.1667, 0.6667, 0.4457], ["Si", 0.3333, 0.0, 0.4457], ["Si", 0.1667, 0.1667, 0.4457], ["Si", 0.3333, 0.5, 0.4457], ["Si", 0.5, 0.8333, 0.4457], ["Si", 0.5, 0.3333, 0.4457], ["Si", 0.6667, 0.6667, 0.4457], ["Si", 0.8333, 0.0, 0.4457], ["Si", 0.6667, 0.1667, 0.4457], ["Si", 0.8333, 0.5, 0.4457], ["Si", 0.0, 0.8333, 0.4457], ["Si", 0.0, 0.3333, 0.4457], ["C", 1.0, 0.5, 0.4317], ["C", 0.1667, 0.8333, 0.4317], ["C", 0.0, 0.0, 0.4317], ["C", 0.1667, 0.3333, 0.4317], ["C", 0.3333, 0.6667, 0.4317], ["C", 0.3333, 0.1667, 0.4317], ["C", 0.5, 0.5, 0.4317], ["C", 0.6667, 0.8333, 0.4317], ["C", 0.5, 1.0, 0.4317], ["C", 0.6667, 0.3333, 0.4317], ["C", 0.8333, 0.6667, 0.4317], ["C", 0.8333, 0.1667, 0.4317], ["Si", 1.0, 0.5, 0.3892], ["Si", 0.1667, 0.8333, 0.3892], ["Si", 0.0, 0.0, 0.3892], ["Si", 0.1667, 0.3333, 0.3892], ["Si", 0.3333, 0.6667, 0.3892], ["Si", 0.3333, 0.1667, 0.3892], ["Si", 0.5, 0.5, 0.3892], ["Si", 0.6667, 0.8333, 0.3892], ["Si", 0.5, 1.0, 0.3892], ["Si", 0.6667, 0.3333, 0.3892], ["Si", 0.8333, 0.6667, 0.3892], ["Si", 0.8333, 0.1667, 0.3892], ["C", 0.1667, 0.6667, 0.375], ["C", 0.3333, 0.0, 0.375], ["C", 0.1667, 0.1667, 0.375], ["C", 0.3333, 0.5, 0.375], ["C", 0.5, 0.8333, 0.375], ["C", 0.5, 0.3333, 0.375], ["C", 0.6667, 0.6667, 0.375], ["C", 0.8333, 0.0, 0.375], ["C", 0.6667, 0.1667, 0.375], ["C", 0.8333, 0.5, 0.375], ["C", 0.0, 0.8333, 0.375], ["C", 0.0, 0.3333, 0.375], ["H", 0.1667, 0.6667, 0.351], ["H", 0.3333, 0.0, 0.351], ["H", 0.1667, 0.1667, 0.351], ["H", 0.3333, 0.5, 0.351], ["H", 0.5, 0.8333, 0.351], ["H", 0.5, 0.3333, 0.351], ["H", 0.6667, 0.6667, 0.351], ["H", 0.8333, 0.0, 0.351], ["H", 0.6667, 0.1667, 0.351], ["H", 0.8333, 0.5, 0.351], ["H", 0.0, 0.8333, 0.351], ["H", 0.0, 0.3333, 0.351], ["Si", 0.0023, 0.5017, 0.0007], ["Si", 0.1671, 0.8319, 0.0003], ["Si", 0.0005, 0.9977, 0.9999], ["Si", 0.1666, 0.3322, 0.0012], ["Si", 0.3355, 0.6654, 0.0007], ["Si", 0.3292, 0.1619, 0.9993], ["Si", 0.5003, 0.4977, 0.0016], ["Si", 0.6656, 0.8315, 0.9978], ["Si", 0.5021, 0.9982, 0.999], ["Si", 0.6659, 0.3262, 0.9996], ["Si", 0.8316, 0.6626, 0.001], ["Si", 0.8325, 0.166, 0.9998], ["C", 0.1694, 0.667, 0.0142], ["C", 0.3339, 0.9982, 0.0133], ["C", 0.1658, 0.1652, 0.0143], ["C", 0.3337, 0.4988, 0.0151], ["C", 0.5004, 0.8318, 0.0141], ["C", 0.4991, 0.329, 0.0131], ["C", 0.6672, 0.6658, 0.0137], ["C", 0.8336, 0.9986, 0.0127], ["C", 0.6665, 0.1634, 0.0149], ["C", 0.8317, 0.496, 0.0139], ["C", 0.9992, 0.8302, 0.0142], ["C", 0.9998, 0.3331, 0.0136], ["Si", 0.1676, 0.6672, 0.0566], ["Si", 0.3336, 0.9995, 0.0561], ["Si", 0.1665, 0.1663, 0.0565], ["Si", 0.3334, 0.5, 0.057], ["Si", 0.5002, 0.8334, 0.0563], ["Si", 0.4996, 0.3319, 0.0561], ["Si", 0.6669, 0.6671, 0.0564], ["Si", 0.8329, 0.9996, 0.0558], ["Si", 0.6664, 0.1657, 0.0566], ["Si", 0.8327, 0.4988, 0.0564], ["Si", 0.9998, 0.8328, 0.0565], ["Si", 0.9995, 0.3331, 0.0564], ["C", 0.1667, 0.5, 0.0705], ["C", 0.3333, 0.8333, 0.0705], ["C", 0.1667, 1.0, 0.0705], ["C", 0.3333, 0.3333, 0.0705], ["C", 0.5, 0.6667, 0.0705], ["C", 0.5, 0.1667, 0.0705], ["C", 0.6667, 0.5, 0.0705], ["C", 0.8333, 0.8333, 0.0705], ["C", 0.6667, 1.0, 0.0705], ["C", 0.8333, 0.3333, 0.0705], ["C", 0.0, 0.6667, 0.0705], ["C", 0.0, 0.1667, 0.0705], ["Si", 0.1667, 0.5, 0.1131], ["Si", 0.3333, 0.8333, 0.1131], ["Si", 0.1667, 1.0, 0.1131], ["Si", 0.3333, 0.3333, 0.1131], ["Si", 0.5, 0.6667, 0.1131], ["Si", 0.5, 0.1667, 0.1131], ["Si", 0.6667, 0.5, 0.1131], ["Si", 0.8333, 0.8333, 0.1131], ["Si", 0.6667, 1.0, 0.1131], ["Si", 0.8333, 0.3333, 0.1131], ["Si", 0.0, 0.6667, 0.1131], ["Si", 0.0, 0.1667, 0.1131], ["C", 0.1667, 0.6667, 0.1272], ["C", 0.3333, 0.0, 0.1272], ["C", 0.1667, 0.1667, 0.1272], ["C", 0.3333, 0.5, 0.1272], ["C", 0.5, 0.8333, 0.1272], ["C", 0.5, 0.3333, 0.1272], ["C", 0.6667, 0.6667, 0.1272], ["C", 0.8333, 0.0, 0.1272], ["C", 0.6667, 0.1667, 0.1272], ["C", 0.8333, 0.5, 0.1272], ["C", 0.0, 0.8333, 0.1272], ["C", 0.0, 0.3333, 0.1272], ["Si", 0.1667, 0.6667, 0.1696], ["Si", 0.3333, 0.0, 0.1696], ["Si", 0.1667, 0.1667, 0.1696], ["Si", 0.3333, 0.5, 0.1696], ["Si", 0.5, 0.8333, 0.1696], ["Si", 0.5, 0.3333, 0.1696], ["Si", 0.6667, 0.6667, 0.1696], ["Si", 0.8333, 0.0, 0.1696], ["Si", 0.6667, 0.1667, 0.1696], ["Si", 0.8333, 0.5, 0.1696], ["Si", 0.0, 0.8333, 0.1696], ["Si", 0.0, 0.3333, 0.1696], ["C", 1.0, 0.5, 0.1836], ["C", 0.1667, 0.8333, 0.1836], ["C", 0.0, 0.0, 0.1836], ["C", 0.1667, 0.3333, 0.1836], ["C", 0.3333, 0.6667, 0.1836], ["C", 0.3333, 0.1667, 0.1836], ["C", 0.5, 0.5, 0.1836], ["C", 0.6667, 0.8333, 0.1836], ["C", 0.5, 1.0, 0.1836], ["C", 0.6667, 0.3333, 0.1836], ["C", 0.8333, 0.6667, 0.1836], ["C", 0.8333, 0.1667, 0.1836], ["Si", 1.0, 0.5, 0.2261], ["Si", 0.1667, 0.8333, 0.2261], ["Si", 0.0, 0.0, 0.2261], ["Si", 0.1667, 0.3333, 0.2261], ["Si", 0.3333, 0.6667, 0.2261], ["Si", 0.3333, 0.1667, 0.2261], ["Si", 0.5, 0.5, 0.2261], ["Si", 0.6667, 0.8333, 0.2261], ["Si", 0.5, 1.0, 0.2261], ["Si", 0.6667, 0.3333, 0.2261], ["Si", 0.8333, 0.6667, 0.2261], ["Si", 0.8333, 0.1667, 0.2261], ["C", 0.1667, 0.6667, 0.2403], ["C", 0.3333, 0.0, 0.2403], ["C", 0.1667, 0.1667, 0.2403], ["C", 0.3333, 0.5, 0.2403], ["C", 0.5, 0.8333, 0.2403], ["C", 0.5, 0.3333, 0.2403], ["C", 0.6667, 0.6667, 0.2403], ["C", 0.8333, 0.0, 0.2403], ["C", 0.6667, 0.1667, 0.2403], ["C", 0.8333, 0.5, 0.2403], ["C", 0.0, 0.8333, 0.2403], ["C", 0.0, 0.3333, 0.2403], ["H", 0.1667, 0.6667, 0.2643], ["H", 0.3333, 0.0, 0.2643], ["H", 0.1667, 0.1667, 0.2643], ["H", 0.3333, 0.5, 0.2643], ["H", 0.5, 0.8333, 0.2643], ["H", 0.5, 0.3333, 0.2643], ["H", 0.6667, 0.6667, 0.2643], ["H", 0.8333, 0.0, 0.2643], ["H", 0.6667, 0.1667, 0.2643], ["H", 0.8333, 0.5, 0.2643], ["H", 0.0, 0.8333, 0.2643], ["H", 0.0, 0.3333, 0.2643], ["O", 0.5854, 0.9738, 0.9074], ["Ta", 0.1602, 0.0157, 0.9339], ["O", 0.754, 0.8829, 0.878], ["Ta", 0.6717, 0.1571, 0.9378], ["N", 0.2264, 0.7703, 0.7453], ["O", 0.4909, 0.4958, 0.9648], ["O", 0.5629, 0.2203, 0.7528], ["Ta", 0.3849, 0.1634, 0.7289], ["O", 0.7797, 0.6028, 0.7188], ["O", 0.236, 0.5466, 0.7658], ["Ti", 0.0924, 0.5476, 0.7434], ["O", 0.0582, 0.1175, 0.807], ["O", 0.9678, 0.5735, 0.7679], ["N", 0.5158, 0.9978, 0.9602], ["O", 0.8361, 0.1713, 0.9037], ["O", 0.6311, 0.6705, 0.6949], ["O", 0.0859, 0.1135, 0.9091], ["Ta", 0.3459, 0.4733, 0.8759], ["N", 0.4936, 0.4924, 0.6553], ["Ti", 0.966, 0.4105, 0.686], ["Ta", 0.6656, 0.1781, 0.6745], ["Ta", 0.8637, 0.4603, 0.8047], ["O", 0.6697, 0.8415, 0.6517], ["O", 0.099, 0.6047, 0.7006], ["O", 0.6407, 0.3292, 0.6504], ["Ti", 0.3768, 0.0065, 0.8717], ["N", 0.6491, 0.8248, 0.9596], ["Ti", 0.7468, 0.7468, 0.7352], ["Ti", 0.4205, 0.7652, 0.753], ["O", 0.48, 0.4358, 0.8553], ["Ta", 0.3141, 0.3196, 0.6783], ["Ta", 0.0376, 0.2393, 0.8902], ["O", 0.169, 0.3254, 0.6521], ["O", 0.2309, 0.186, 0.7105], ["O", 0.7182, 0.9762, 0.8259], ["Ti", 0.5122, 0.8233, 0.9388], ["Ta", 0.713, 0.0341, 0.8702], ["O", 0.6899, 0.6672, 0.8309], ["O", 0.4234, 0.6324, 0.9092], ["O", 0.8262, 0.1749, 0.9629], ["O", 0.3641, 0.368, 0.9118], ["N", 0.8297, 0.2025, 0.6554], ["O", 0.698, 0.4708, 0.7936], ["O", 0.8436, 0.9062, 0.7106], ["O", 0.0979, 0.8652, 0.7121], ["O", 0.0131, 0.5292, 0.9643], ["Ti", 0.4484, 0.6482, 0.6822], ["O", 0.0121, 0.503, 0.6498], ["O", 0.1916, 0.8294, 0.6548], ["O", 0.1855, 0.2986, 0.8598], ["O", 0.153, 0.4215, 0.9063], ["O", 0.8122, 0.0535, 0.7672], ["Ta", 0.5419, 0.4803, 0.8147], ["O", 0.1558, 0.8283, 0.9625], ["O", 0.9971, 0.3661, 0.7247], ["N", 0.5009, 0.3431, 0.7048], ["O", 0.6485, 0.2698, 0.9043], ["O", 0.4044, 0.7744, 0.7074], ["O", 0.4297, 0.5441, 0.7984], ["O", 0.9089, 0.1878, 0.8524], ["Ta", 0.6872, 0.1386, 0.7546], ["O", 0.5311, 0.9615, 0.761], ["Ti", 0.8207, 0.8422, 0.6729], ["O", 0.3923, 0.2744, 0.8046], ["O", 0.7891, 0.3905, 0.693], ["O", 0.927, 0.5297, 0.9072], ["O", 0.3463, 0.668, 0.6511], ["Ti", 0.7592, 0.4415, 0.8861], ["O", 0.3187, 0.5923, 0.8491], ["O", 0.2727, 0.0407, 0.843], ["O", 0.0161, 0.9936, 0.9636], ["O", 0.7007, 0.1227, 0.7131], ["O", 0.1295, 0.8678, 0.8017], ["Ta", 0.2343, 0.8143, 0.6969], ["O", 0.1776, 0.3453, 0.9644], ["O", 0.5694, 0.7277, 0.7498], ["O", 0.343, 0.6598, 0.963], ["O", 0.0333, 0.8281, 0.9156], ["O", 0.5205, 0.0209, 0.6515], ["O", 0.9687, 0.7656, 0.8539], ["O", 0.8189, 0.6688, 0.6537], ["Ta", 0.983, 0.6611, 0.9399], ["O", 0.8993, 0.7988, 0.7617], ["O", 0.3829, 0.7744, 0.7982], ["O", 0.0759, 0.5903, 0.8211], ["Ta", 0.34, 0.4783, 0.9408], ["O", 0.5598, 0.0625, 0.856], ["O", 0.3067, 0.1428, 0.9627], ["Ta", 0.2236, 0.0955, 0.805], ["Ta", 0.6603, 0.4943, 0.685], ["O", 0.6658, 0.304, 0.9631], ["O", 0.3223, 0.4859, 0.7001], ["Ta", 0.0971, 0.8437, 0.7561], ["O", 0.8362, 0.6542, 0.9633], ["O", 0.9743, 0.9798, 0.6519], ["O", 0.7154, 0.587, 0.8902], ["O", 0.3245, 0.1811, 0.6513], ["O", 0.8023, 0.4324, 0.8463], ["O", 0.389, 0.0257, 0.7042], ["O", 0.3177, 0.0414, 0.9073], ["Ta", 0.874, 0.1183, 0.806], ["Ti", 0.1241, 0.773, 0.8378], ["N", 0.2388, 0.0552, 0.7623], ["Ti", 0.789, 0.7386, 0.8647], ["Ti", 0.2845, 0.5988, 0.808], ["N", 0.8228, 0.2713, 0.7931], ["O", 0.2642, 0.8142, 0.8658]]}, "definitions": "The barrier for holes is the channel's valence edge less the insulator's, and that for electrons is the insulator's conduction edge less the channel's. By our own rule, the glass's valence edge passes over one filled level for every 20 anions, which in oxides usually puts it 0.2 to 0.7 eV under the highest, and with nitrogen can put it further. Its conduction edge passes over up to as many empty levels that are spread over fewer than ten atoms.", "notes_on_the_results": {"known_limit": "Against 12 measured cases on GaN and SiC, ten of this method's conduction edges were within about 0.8 eV, as often high as low. MgO's was about 3 eV too low, and that of an oxide of Al and Ti 1.5 eV too high. So a change in the barrier for electrons between insulators was no better than predicting none. "}, "run_times": ["r²SCAN and HSE06 on the channel's crystal (8 atoms): 8 s on 16 vCPUs (Intel Xeon).", "melt, quench and vibrations of the glass with PET-MAD, 6 runs (102 atoms): 903 to 2,174 s each on 4 vCPUs (AMD EPYC, Intel Xeon).", "r²SCAN relaxation of the glass in the DFT code, 6 runs (102 atoms): 172 to 841 s each on 16 vCPUs (AMD EPYC, Intel Xeon).", "levels of the glass in the DFT code, once with HSE06 and twice with dielectric-dependent PBE0, 6 runs (102 atoms): 287 to 978 s each on 16 vCPUs (AMD EPYC, Intel Xeon).", "melt and quench of the insulator on the channel with PET-MAD, 10 runs (275 atoms): 921 to 2,234 s each on 16 vCPUs (AMD EPYC, Intel Xeon).", "r²SCAN relaxation of the stack in the DFT code, 10 runs (371 atoms): 203 to 427 s each on 16 vCPUs (AMD EPYC, Intel Xeon)."]}